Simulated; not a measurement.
{"compound": "Cu3(C9H24N3Si2)2(hmds)", "formula": "C24H66Cu3N7Si6", "g_per_mol": 812.0, "ligands_with_charges_guessed_from_their_bond_lengths": {"C9H24N3Si2": "CN(C)C(=N[Si](C)(C)C)[N-][Si](C)(C)C, bound by 2 N to 2 metal atoms", "hmds": "C[Si](C)(C)[N-][Si](C)(C)C, bound by 1 N to 2 metal atoms"}, "crystal": "The start is a measured structure (at 213 K, Guo et al., 2009, doi:10.1107/S1600536809008745; COD 2221274). As it's used here, it's in C2/c and is made of molecules, with 2 C24H66Cu3N7Si6 in a primitive cell.", "method": "Plane-wave PAW DFT in VASP 6.6.1, at 520 eV, without spin–orbit coupling. rev-vdW-DF2 relaxed the crystal, with its cell and in its starting symmetry unless a mode at Γ proved clearly unstable, and the free molecule. r²SCAN-D4, r²SCAN+rVV10 and, in all but the dearest crystals, PBE0-D4 are single points on those structures. The compound is taken to stay this crystal and to evaporate whole: melting, other crystal forms, the loss of a ligand and decomposition weren't calculated, so a value doesn't show that it can be sublimed. Each molecule is in a cube that keeps it over 9 Å from its images, with a dipole correction. The crystal's k-mesh is 2×2×2 for its energies, in a primitive cell of 12.3×12.3×13.9 Å, and repeats over at least 10.5 Å for its relaxation. PBE0's exact exchange is cut off at 7 Å in both phases. No larger or smaller molecule was tried in the vapour. Every method shares rev-vdW-DF2's harmonic vibrations. The crystal has no thermal expansion or disorder, which overstates the entropy of sublimation and the pressure. The gas is ideal, with one conformer and any mirror image. Above its melting point the real pressure is the liquid's, which is lower. The vibrations come from finite differences, of 0.007 Å in the gas and 0.007 Å in the crystal, in a cell of 212 atoms at one k-point, with Phonopy and no dipole–dipole correction. Imaginary modes count as real, and none as under 8 cm⁻¹. By our own approximation, each group that can turn has a weak further spring, so that its entropy tends to a free rotor's and doesn't grow without limit.", "known_errors": ["In a check against measurements, rev-vdW-DF2 met our marks for enthalpies and temperatures, but missed our mark for changes between like compounds. They're mostly halides, carbonyls, cyclopentadienyls and β-diketonates, with no amide or alkoxide. Some vibrations, single points and gases' shapes were redone after its first scores.", "On 69 measured crystals the enthalpy's mean error was 13% in rev-vdW-DF2, 13% in r²SCAN-D4, 19% in r²SCAN+rVV10 and 11% in PBE0-D4, with biases of +8%, +3%, +17% and +3%. Part of that is the measurements', as two of one compound differ by 13% on average, in the 39 that have several. In rev-vdW-DF2 the change between 92 like pairs was off by 14 kJ/mol (81% of its mean size), with the right sign in 40 of the 53 changes of 10 kJ/mol or more.", "On 29, the kelvins at which a measured pressure is reached were off by 8%, 12%, 8% and 12%, in that order of methods, and the pressures by a mean 1.0, 1.6, 1.0 and 1.7 powers of ten. For the 16 metal-organics, hypothetical packings included, log10 of the calculated pressure over the measured one averaged +1.2, +1.9, +0.1 and +2.4, and 9 M(acac)3's entropies of sublimation were 12 to 20% too high, which r²SCAN+rVV10's high enthalpies offset.", "Hypothetical packings were off by 24% in 25 enthalpies and 15% in 6 temperatures, in rev-vdW-DF2. The worst temperature, ZrBr4's, was off by -44%.", "A second DFT program, our DFT code, repeated 44 early crystals' static energies on the same structures. It differed by a mean 1.5% in r²SCAN+rVV10, but was always lower in rev-vdW-DF2: by 4 to 7% for compounds with carbon, and by up to 18% for halides.", "In small crystals, 680 eV (six tested) or finer grids (five) moved the static energies by 0.6% at most. Another 3 Å on the least vacuum and the mesh's least repeat (eleven) moved them by up to 0.3%, or 2% in SbI3. A larger cell for the vibrations moved six crystals' entropies by up to 1.6%, and their lowest optical modes by up to 7%, but in 39 whose first cell had forces of over 0.04 eV/Å it moved the entropy by up to 6%, and in 17 of those a low mode by 10 to 58%. ", "For a random 30 early molecules of over 35 atoms, a longer search of the gas's shapes, from another seed, gained at most 0.6 kJ/mol (0.3% of the static energy). "], "spin": {"net_unpaired_electrons": "0", "about": "No other spin of the crystal's own molecule was calculated."}, "sublimation": [{"change": "Cu3(C9H24N3Si2)2(hmds), crystal → Cu3(C9H24N3Si2)2(hmds), gas", "static_energy_kJ_per_mol": {"rev-vdW-DF2": 174.8, "r²SCAN-D4": 154.0, "r²SCAN+rVV10": 176.4, "PBE0-D4": 148.5, "range": "27.9 kJ/mol, 17% of their mean size"}, "enthalpy_at_298_K_kJ_per_mol": {"rev-vdW-DF2": 172.8, "r²SCAN-D4": 152.1, "r²SCAN+rVV10": 174.5, "PBE0-D4": 146.5, "range": "28.0 kJ/mol, 17% of their mean size"}, "entropy_at_298_K_and_1_bar_J_per_mol_K": 272, "zero_point_change_kJ_per_mol": -2.7}], "vapour_pressure_over_the_crystal": {"°C": [25, 200, 250, 300], "log10_Pa": {"rev-vdW-DF2": [0.0], "r²SCAN-D4": [-7.5, 2.3, 3.9, 5.2], "r²SCAN+rVV10": [-11.4, -0.1, 1.7, 3.1], "PBE0-D4": [-6.5, 2.9, 4.4, 5.7]}, "K_at_which_it_is_133_Pa_(1_Torr)": {"rev-vdW-DF2": 533, "r²SCAN-D4": 467, "r²SCAN+rVV10": 538, "PBE0-D4": 450, "range": "88 K, 18% of their mean size"}}, "parts_of_the_first_static_energy_kJ_per_mol": {"parting_the_rigid_molecules_in_rev-vdW-DF2": 182.4, "their_relaxing_in_the_gas_in_rev-vdW-DF2": -7.6, "the_D4_term_of_r²SCAN-D4": 118.5, "the_D4_term_of_PBE0-D4": 180.8}, "in_rev-vdW-DF2": {"mean_bonds_Å": {"measured": {"Cu–N": 1.89, "Cu to Cu (bridged, and perhaps no bond)": 2.741}, "relaxed_crystal": {"Cu–N": 1.884, "Cu to Cu (bridged, and perhaps no bond)": 2.697}, "gas": {"Cu–N": 1.888, "Cu to Cu (bridged, and perhaps no bond)": 2.692}}, "crystal": {"density_g_per_cm3": 1.311, "short_contacts_between_molecules_Å": {"H···H": 2.24, "C···H": 2.88, "Si···H": 3.46}, "lowest_optical_modes_at_Γ_cm-1": "9 11 26 27 31 31 32 32 39 42 43 43", "space_group": "C2/c", "hall_symbol": "-C 2yc", "cell_Å_and_degrees": [16.131, 18.516, 13.902, 90.0, 97.642, 90.0], "fractional_sites": "Cu 0.5000 0.6597 0.2500; Cu 0.5065 0.7897 0.1574; Si 0.1682 0.0965 0.2341; Si 0.4699 0.7497 0.9433; Si 0.5985 0.9071 0.2608; N 0.6198 0.6401 0.0104; N 0.5827 0.6416 0.1693; N 0.5276 0.7289 0.0560; N 0.5000 0.8641 0.2500; C 0.5758 0.6707 0.0800; C 0.6626 0.6836 0.9456; C 0.1251 0.0627 0.9968; C 0.2695 0.1297 0.1962; C 0.1683 0.1178 0.3665; C 0.1572 0.9952 0.2251; C 0.4516 0.6667 0.8654; C 0.5195 0.8266 0.8832; C 0.3628 0.7822 0.9621; C 0.6080 0.9646 0.1505; C 0.6155 0.9666 0.3721; C 0.6837 0.8365 0.2702; H 0.6349 0.6785 0.8686; H 0.6614 0.7406 0.9670; H 0.2287 0.1659 0.9504; H 0.0848 0.0349 0.0426; H 0.1899 0.0420 0.0140; H 0.1034 0.0492 0.9200; H 0.2767 0.1160 0.1206; H 0.3235 0.1065 0.2431; H 0.2728 0.1890 0.2037; H 0.2238 0.0938 0.4100; H 0.1120 0.0963 0.3938; H 0.6699 0.6765 0.3796; H 0.0913 0.9801 0.2278; H 0.1950 0.9692 0.2876; H 0.1761 0.9716 0.1588; H 0.5074 0.6444 0.8388; H 0.4050 0.6785 0.8017; H 0.4246 0.6242 0.9076; H 0.5383 0.8689 0.9378; H 0.4739 0.8510 0.8262; H 0.5752 0.8114 0.8499; H 0.3266 0.7400 0.9937; H 0.3283 0.7965 0.8907; H 0.3642 0.8306 0.0084; H 0.5615 0.0086 0.1418; H 0.5990 0.9319 0.0836; H 0.6705 0.9896 0.1557; H 0.5929 0.9408 0.4352; H 0.5831 0.0189 0.3601; H 0.6827 0.9782 0.3918; H 0.7459 0.8624 0.2789; H 0.6782 0.8023 0.2046; H 0.6812 0.8006 0.3330"}, "gas": {"Cu3(C9H24N3Si2)2(hmds)": {"search": "The learned potential OrbMol-v2 relaxed 40 shaken starts, with any groups turned, and no other isomer tried. DFT relaxed the shape that it has in the crystal's start, and the potential's lowest. They ended within 0.3 kJ/mol.", "ligand_atoms_at_bonding_distance": "Cu has 2 N (×3)", "dipole_D": 2.33, "symmetry_within_0.3_Å": {"symmetry_number": 2, "is_chiral": true}, "lowest_modes_cm-1": "25 28 28 30 41 43 47 47 54 56 56 56", "structure_Å": "Cu -0.466 1.117 0.587; Cu -0.431 -1.593 0.299; Cu 1.154 -0.139 -1.209; Si 0.607 1.460 3.378; Si -2.323 2.651 -1.218; Si -2.965 -2.519 1.796; Si 3.160 2.054 -2.041; Si 2.064 -2.942 -0.189; Si 0.183 -2.440 -2.638; N -1.653 -0.690 4.038; N 0.432 3.615 -2.501; N -0.516 0.546 2.380; N -0.642 2.229 -0.923; N -1.529 -1.503 1.821; N 1.476 1.630 -1.754; N 0.838 -2.008 -1.055; C -1.223 -0.546 2.718; C 0.422 2.466 -1.710; C -1.546 -1.945 4.752; C -2.225 0.411 4.783; C 0.857 3.596 -3.885; C 0.007 4.902 -1.992; C -0.125 3.094 3.969; C 1.267 0.439 4.820; C 2.078 1.897 2.290; C -2.886 4.120 -0.179; C -2.672 2.929 -3.050; C -3.364 1.182 -0.673; C -4.397 -1.720 2.728; C -2.644 -4.271 2.418; C -3.499 -2.710 0.004; C 3.736 1.655 -3.792; C 4.217 0.989 -0.908; C 3.505 3.855 -1.606; C 3.524 -3.362 -1.307; C 2.703 -1.969 1.291; C 1.364 -4.562 0.480; C 1.445 -2.167 -4.014; C -0.346 -4.251 -2.692; C -1.311 -1.367 -3.044; H -2.532 -2.379 5.006; H -0.985 -2.667 4.147; H -1.000 -1.783 5.701; H -2.377 1.268 4.116; H -1.593 0.727 5.635; H -3.207 0.107 5.193; H 0.062 4.030 -4.521; H 1.029 2.560 -4.203; H 1.779 4.182 -4.058; H -0.169 4.832 -0.912; H 0.804 5.649 -2.170; H -0.913 5.276 -2.481; H 0.674 3.735 4.377; H -0.894 2.985 4.747; H -0.577 3.631 3.118; H 2.117 0.966 5.283; H 1.640 -0.534 4.459; H 0.527 0.247 5.610; H 2.575 0.985 1.925; H 2.816 2.483 2.865; H 1.780 2.492 1.411; H -2.595 3.967 0.874; H -3.986 4.199 -0.209; H -2.475 5.085 -0.508; H -3.762 2.975 -3.212; H -2.287 2.084 -3.644; H -2.239 3.855 -3.455; H -3.106 0.286 -1.258; H -4.435 1.396 -0.827; H -3.214 0.942 0.393; H -4.272 -1.715 3.820; H -5.330 -2.263 2.504; H -4.534 -0.677 2.396; H -1.770 -4.703 1.903; H -3.512 -4.908 2.180; H -2.468 -4.342 3.500; H -3.753 -1.741 -0.451; H -4.392 -3.356 -0.051; H -2.711 -3.181 -0.607; H 3.316 2.311 -4.568; H 3.477 0.615 -4.051; H 4.834 1.740 -3.844; H 3.990 1.174 0.153; H 5.284 1.220 -1.072; H 4.075 -0.085 -1.109; H 3.077 4.577 -2.317; H 4.594 4.024 -1.578; H 3.109 4.089 -0.604; H 3.944 -2.465 -1.790; H 3.245 -4.074 -2.101; H 4.326 -3.831 -0.713; H 1.876 -1.662 1.954; H 3.245 -1.061 0.985; H 3.397 -2.594 1.880; H 2.162 -5.141 0.974; H 0.928 -5.195 -0.307; H 0.579 -4.366 1.228; H 2.378 -2.726 -3.854; H 1.702 -1.098 -4.099; H 1.022 -2.488 -4.982; H -1.036 -4.502 -1.870; H 0.515 -4.935 -2.631; H -0.866 -4.459 -3.643; H -1.059 -0.295 -2.982; H -2.153 -1.557 -2.360; H -1.656 -1.577 -4.071"}}}, "run_times": ["r²SCAN single point on a molecule, to choose its spin, in VASP (106 atoms): 89 s on 32 vCPUs (AMD EPYC).", "rev-vdW-DF2 relaxation of a crystal and its cell in VASP (212 atoms): 866 s on 32 vCPUs (AMD EPYC).", "rev-vdW-DF2 force constants of a crystal by finite differences in VASP, 7 runs (212 atoms): 2,358 to 5,186 s each on 32 vCPUs (AMD EPYC, Intel Xeon).", "phonons and free energies from the force constants, in Phonopy (212 atoms): 13 s on 4 vCPUs (AMD EPYC).", "single points on a crystal, up to r²SCAN+rVV10, in VASP (212 atoms): 1,808 s on 32 vCPUs (Intel Xeon).", "single points on a crystal, up to PBE0, in VASP (212 atoms): 24,880 s on 32 vCPUs (Intel Xeon).", "rev-vdW-DF2 single point on a molecule in its crystal's shape, in VASP (106 atoms): 346 s on 32 vCPUs (Intel Xeon).", "a search of a molecule's shapes, with the learned potential OrbMol-v2 (106 atoms): 691 s on 8 vCPUs (AMD EPYC).", "rev-vdW-DF2 relaxation of a molecule in VASP, 2 runs (106 atoms): 1,256 to 1,413 s each on 32 vCPUs (Intel Xeon).", "rev-vdW-DF2 force constants of a molecule by finite differences in VASP, 21 runs (106 atoms): 1,593 to 4,938 s each on 32 vCPUs (AMD EPYC, Intel Xeon).", "single points on a molecule, up to r²SCAN+rVV10, in VASP (106 atoms): 1,251 s on 32 vCPUs (AMD EPYC).", "single points on a molecule, up to PBE0, in VASP (106 atoms): 959 s on 32 vCPUs (AMD EPYC)."]}